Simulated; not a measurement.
{"material": "amorphous BeSiO₃ on GaN", "family": "amorphous insulators on GaN and silicon carbide", "design": {"channel": "GaN", "host": "Si", "guest": "Be", "share": 0.5, "nitrogen": 0}, "what": "one cell of amorphous BeSiO₃", "formula": "Be26O78Si26", "method": "Quenched from the melt with the learned potential PET-MAD, which also gave the vibrations, and relaxed with its cell in r²SCAN (our DFT code). The gap with vibrations is from one snapshot, so its difference from the gap at rest is noisy. A gap is at Γ. It passes over one filled level for every 20 anions, and up to as many empty ones that are spread over fewer than ten atoms. The optical permittivity is from r²SCAN in VASP.", "check_against_measurements": {"summary": "Barriers for holes were compared with 18 photoemission values from three groups, mostly of simple oxides on GaN. A change of insulator within one group's values was 0.63 eV off, against 1.03 eV for predicting no change, but among the metal oxides alone it was hardly better than predicting no change. Barriers for electrons failed the same check (1.6 eV off, no better than no change), and oxynitrides, the interface's own dipole and the other properties are unchecked.", "properties": {"barrier for holes": {"bar": "missed, with an error in a change of 0.63 eV, where 0.5 was allowed and predicting no change gives 1.03", "least_change_taken_as_resolved": "0.65 eV"}}, "failed": {"barrier for electrons": "an error in a change of 1.63 eV, against a bar of 0.50 and 1.60 for predicting no change"}}, "known_limit": "Against 12 measured cases on GaN and SiC, ten of this method's conduction edges were within about 0.8 eV, as often high as low. MgO's was about 3 eV too low, and that of an oxide of Al and Ti 1.5 eV too high. So a change in the barrier for electrons between insulators was no better than predicting none.", "caveats": ["By our own rule, a cell is partly crystallised if its cations' strongest Bragg peak is over half a perfect crystal's. Glassy ones have 0.15 to 0.4 of it, and some lie between.", "The hybrid's gaps of these glasses can miss those of real films by about 2 eV either way. Silica's is 9.9 eV against a measured 8.9 (Afanas'ev and Stesmans, 2000), and MgO's barriers on GaN are 2.3 eV for holes and 0.1 for electrons, against a measured 1.2 and 2.8 (Supardan and colleagues, 2019)."], "quench_ps": 14.4, "partly_crystallised": false, "density_g_cm3": 2.225, "optical_permittivity_zz": 2.269, "gap_ev": {"r2scan": 5.287, "hse06": 6.437, "dielectric_dependent_pbe0": 9.136, "dielectric_dependent_pbe0_with_vibrations": 8.509}, "cations": {"Be": {"anions_around": 3.192, "median_bond_angstrom": 1.577}, "Si": {"anions_around": 4.0, "median_bond_angstrom": 1.619}}, "largest_force_left_ev_angstrom": 0.045, "structure_from_learned_potential": {"lattice_angstrom": [[11.866, 0.0, 0.0], [0.0, 11.866, 0.0], [0.0, 0.0, 11.866]], "sites_fractional": [["Be", 0.4974, 0.4154, 0.3145], ["Si", 0.3252, 0.9393, 0.4946], ["Si", 0.9346, 0.4128, 0.8444], ["O", 0.127, 0.0382, 0.8232], ["O", 0.1959, 0.4638, 0.4473], ["Si", 0.8175, 0.6406, 0.9053], ["Be", 0.4376, 0.1048, 0.9448], ["O", 0.3668, 0.813, 0.5039], ["Si", 0.9824, 0.5512, 0.2773], ["O", 0.5203, 0.4754, 0.2014], ["O", 0.0304, 0.5177, 0.5883], ["Si", 0.6017, 0.8259, 0.2128], ["O", 0.7883, 0.7366, 0.8089], ["O", 0.336, 0.6642, 0.806], ["Si", 0.1595, 0.383, 0.199], ["O", 0.3104, 0.6431, 0.3673], ["Be", 0.5632, 0.5966, 0.2327], ["O", 0.3038, 0.872, 0.1709], ["O", 0.7176, 0.6198, 0.5253], ["O", 0.9227, 0.4824, 0.3708], ["O", 0.0007, 0.9925, 0.0356], ["O", 0.073, 0.1036, 0.4068], ["Si", 0.5829, 0.5468, 0.9224], ["Be", 0.3993, 0.7131, 0.429], ["Si", 0.088, 0.1433, 0.2751], ["O", 0.1815, 0.0587, 0.2174], ["O", 0.946, 0.9348, 0.7355], ["Si", 0.6799, 0.814, 0.7877], ["O", 0.0253, 0.7439, 0.6516], ["Si", 0.9085, 0.0555, 0.1112], ["O", 0.8261, 0.9695, 0.1697], ["O", 0.7096, 0.164, 0.8525], ["Be", 0.8427, 0.394, 0.4132], ["O", 0.6588, 0.1263, 0.2966], ["O", 0.1324, 0.272, 0.274], ["O", 0.707, 0.9473, 0.7811], ["Si", 0.3359, 0.6136, 0.9311], ["O", 0.2768, 0.6945, 0.0255], ["O", 0.734, 0.7863, 0.2306], ["O", 0.1836, 0.8937, 0.9885], ["O", 0.6788, 0.5912, 0.3026], ["O", 0.9254, 0.1372, 0.819], ["Be", 0.3243, 0.6179, 0.6891], ["Si", 0.0807, 0.0318, 0.5214], ["O", 0.5466, 0.0206, 0.9196], ["O", 0.4685, 0.6037, 0.9687], ["Si", 0.1785, 0.3925, 0.9444], ["Be", 0.5307, 0.467, 0.6936], ["Be", 0.2352, 0.2847, 0.7319], ["Si", 0.2413, 0.9461, 0.2662], ["Be", 0.58, 0.3954, 0.1117], ["Be", 0.0794, 0.6359, 0.6296], ["Si", 0.2908, 0.8281, 0.043], ["O", 0.5883, 0.8024, 0.8872], ["O", 0.8261, 0.816, 0.5707], ["O", 0.2713, 0.4466, 0.2476], ["O", 0.3282, 0.981, 0.363], ["O", 0.0342, 0.7896, 0.1425], ["O", 0.4986, 0.3611, 0.7586], ["O", 0.904, 0.698, 0.9874], ["Be", 0.8725, 0.8854, 0.4466], ["O", 0.8169, 0.4168, 0.5435], ["O", 0.7774, 0.9529, 0.3866], ["Be", 0.5529, 0.3301, 0.4975], ["Be", 0.7291, 0.7288, 0.5881], ["O", 0.8887, 0.6238, 0.1989], ["O", 0.6985, 0.6038, 0.9685], ["O", 0.8676, 0.5333, 0.8401], ["Be", 0.4425, 0.2656, 0.6909], ["Be", 0.9407, 0.7024, 0.1038], ["O", 0.5855, 0.4455, 0.5615], ["Be", 0.5391, 0.6519, 0.6981], ["Be", 0.6403, 0.6306, 0.4193], ["O", 0.517, 0.6504, 0.4451], ["O", 0.1821, 0.3435, 0.0713], ["O", 0.5913, 0.8949, 0.0941], ["O", 0.6135, 0.0493, 0.4967], ["O", 0.574, 0.4165, 0.9703], ["Si", 0.0435, 0.7847, 0.2831], ["O", 0.8557, 0.3253, 0.9152], ["Si", 0.8364, 0.1912, 0.9054], ["O", 0.9835, 0.9287, 0.5191], ["Be", 0.3217, 0.1996, 0.8646], ["Be", 0.484, 0.5392, 0.509], ["O", 0.9478, 0.3691, 0.7197], ["Si", 0.0137, 0.0545, 0.7578], ["Si", 0.6357, 0.0591, 0.8138], ["O", 0.924, 0.8279, 0.3338], ["O", 0.0572, 0.4736, 0.1939], ["Be", 0.7151, 0.4913, 0.5506], ["O", 0.4047, 0.0261, 0.5634], ["O", 0.4016, 0.8662, 0.9747], ["Be", 0.2073, 0.0087, 0.9138], ["Be", 0.9258, 0.4342, 0.6139], ["O", 0.556, 0.0889, 0.71], ["Be", 0.5112, 0.3305, 0.8867], ["O", 0.5768, 0.918, 0.3124], ["Be", 0.77, 0.661, 0.2456], ["O", 0.4994, 0.2339, 0.5691], ["O", 0.8376, 0.139, 0.0291], ["O", 0.4479, 0.229, 0.9261], ["O", 0.5869, 0.559, 0.7827], ["Si", 0.6741, 0.2627, 0.2862], ["O", 0.4433, 0.5772, 0.6371], ["O", 0.2095, 0.595, 0.6304], ["Si", 0.9472, 0.8485, 0.6322], ["O", 0.0443, 0.1041, 0.6307], ["O", 0.5245, 0.7165, 0.2066], ["O", 0.3375, 0.2069, 0.7287], ["O", 0.1997, 0.3685, 0.6471], ["O", 0.0626, 0.6556, 0.3216], ["Si", 0.1618, 0.4729, 0.5775], ["O", 0.1982, 0.9671, 0.5405], ["O", 0.1437, 0.8665, 0.3214], ["O", 0.6451, 0.2995, 0.1597], ["Be", 0.0653, 0.8891, 0.0501], ["O", 0.2711, 0.4936, 0.9346], ["O", 0.6231, 0.7566, 0.6741], ["Be", 0.8198, 0.8891, 0.2657], ["O", 0.9727, 0.1337, 0.2065], ["Si", 0.5326, 0.8897, 0.9749], ["O", 0.4176, 0.4579, 0.4145], ["O", 0.5695, 0.3194, 0.3673], ["Si", 0.6567, 0.0142, 0.3713], ["O", 0.0538, 0.4355, 0.9099], ["O", 0.2161, 0.2896, 0.8637], ["Si", 0.5171, 0.0959, 0.5786], ["Si", 0.2955, 0.5112, 0.3663], ["O", 0.7865, 0.3043, 0.3442], ["O", 0.315, 0.078, 0.9279]]}, "structure_after_r2scan": {"lattice_angstrom": [[11.904, -0.122, 0.002], [-0.122, 11.754, -0.073], [0.002, -0.073, 11.803]], "sites_fractional": [["Be", 0.492, 0.4125, 0.3073], ["Si", 0.3262, 0.9317, 0.5113], ["Si", 0.9347, 0.4174, 0.8438], ["O", 0.1255, 0.0283, 0.8282], ["O", 0.1953, 0.4665, 0.4445], ["Si", 0.8174, 0.6467, 0.904], ["Be", 0.4362, 0.1051, 0.9407], ["O", 0.3628, 0.8037, 0.5272], ["Si", 0.9792, 0.5485, 0.2746], ["O", 0.5173, 0.471, 0.1938], ["O", 0.0279, 0.5151, 0.5861], ["Si", 0.605, 0.8225, 0.208], ["O", 0.7856, 0.7394, 0.8059], ["O", 0.3427, 0.6704, 0.8029], ["Si", 0.1596, 0.3856, 0.1944], ["O", 0.3112, 0.6498, 0.3694], ["Be", 0.5627, 0.5928, 0.225], ["O", 0.3031, 0.8642, 0.1793], ["O", 0.7176, 0.6207, 0.5212], ["O", 0.918, 0.4815, 0.3692], ["O", 0.0076, 0.9936, 0.0398], ["O", 0.0881, 0.1099, 0.4176], ["Si", 0.5831, 0.5487, 0.9187], ["Be", 0.4004, 0.7147, 0.4385], ["Si", 0.1022, 0.1431, 0.2837], ["O", 0.1977, 0.0587, 0.2307], ["O", 0.9411, 0.9365, 0.7377], ["Si", 0.6781, 0.8165, 0.7861], ["O", 0.0217, 0.7439, 0.6506], ["Si", 0.918, 0.0564, 0.118], ["O", 0.8308, 0.9699, 0.1709], ["O", 0.7168, 0.1641, 0.8665], ["Be", 0.8361, 0.3931, 0.4104], ["O", 0.6524, 0.1213, 0.293], ["O", 0.144, 0.2741, 0.2728], ["O", 0.7066, 0.9509, 0.7803], ["Si", 0.3392, 0.6144, 0.9262], ["O", 0.2779, 0.6902, 0.0242], ["O", 0.7363, 0.7837, 0.2268], ["O", 0.1866, 0.8901, 0.9943], ["O", 0.6756, 0.5883, 0.299], ["O", 0.9315, 0.1406, 0.8289], ["Be", 0.3236, 0.6241, 0.6845], ["Si", 0.0866, 0.0342, 0.53], ["O", 0.5454, 0.0225, 0.918], ["O", 0.47, 0.6046, 0.9662], ["Si", 0.1789, 0.3929, 0.9369], ["Be", 0.5261, 0.4688, 0.6882], ["Be", 0.2293, 0.2799, 0.7261], ["Si", 0.2468, 0.9406, 0.2776], ["Be", 0.5761, 0.3905, 0.1041], ["Be", 0.0769, 0.6357, 0.629], ["Si", 0.2921, 0.8246, 0.0486], ["O", 0.5859, 0.8034, 0.8853], ["O", 0.825, 0.8188, 0.5693], ["O", 0.2681, 0.4581, 0.2405], ["O", 0.3354, 0.9659, 0.3772], ["O", 0.0351, 0.7899, 0.1461], ["O", 0.4908, 0.3631, 0.7525], ["O", 0.9012, 0.7101, 0.9875], ["Be", 0.8721, 0.8887, 0.448], ["O", 0.8115, 0.416, 0.5414], ["O", 0.778, 0.9548, 0.3869], ["Be", 0.548, 0.3282, 0.4917], ["Be", 0.7266, 0.7309, 0.5859], ["O", 0.8875, 0.6206, 0.1955], ["O", 0.6986, 0.607, 0.9664], ["O", 0.8703, 0.539, 0.8406], ["Be", 0.4354, 0.2649, 0.6848], ["Be", 0.9392, 0.7047, 0.1043], ["O", 0.5816, 0.4457, 0.5554], ["Be", 0.5338, 0.6552, 0.6979], ["Be", 0.6391, 0.6317, 0.4159], ["O", 0.5179, 0.6542, 0.4444], ["O", 0.1808, 0.3472, 0.0653], ["O", 0.5983, 0.8979, 0.0927], ["O", 0.6132, 0.0481, 0.4968], ["O", 0.574, 0.4167, 0.964], ["Si", 0.0422, 0.7847, 0.2869], ["O", 0.8608, 0.3316, 0.9229], ["Si", 0.8436, 0.1953, 0.9165], ["O", 0.9853, 0.9324, 0.5215], ["Be", 0.3181, 0.196, 0.8595], ["Be", 0.4828, 0.5399, 0.5047], ["O", 0.9387, 0.3688, 0.719], ["Si", 0.0143, 0.0544, 0.7651], ["Si", 0.6396, 0.0639, 0.8173], ["O", 0.9229, 0.8271, 0.3365], ["O", 0.0525, 0.4683, 0.1923], ["Be", 0.7116, 0.4919, 0.5474], ["O", 0.4104, 0.0176, 0.5796], ["O", 0.4035, 0.8677, 0.9834], ["Be", 0.2079, 0.0027, 0.9168], ["Be", 0.921, 0.4324, 0.6118], ["O", 0.5663, 0.1022, 0.7119], ["Be", 0.5063, 0.3329, 0.8797], ["O", 0.5783, 0.9098, 0.3132], ["Be", 0.7692, 0.6572, 0.2426], ["O", 0.4943, 0.2315, 0.5641], ["O", 0.8523, 0.1481, 0.0419], ["O", 0.4443, 0.2301, 0.9201], ["O", 0.5855, 0.561, 0.7785], ["Si", 0.6663, 0.259, 0.2802], ["O", 0.4402, 0.5767, 0.633], ["O", 0.2062, 0.5956, 0.6324], ["Si", 0.9458, 0.8498, 0.6328], ["O", 0.0492, 0.1073, 0.6398], ["O", 0.527, 0.712, 0.1949], ["O", 0.3315, 0.2035, 0.7224], ["O", 0.1946, 0.3647, 0.6416], ["O", 0.0605, 0.6539, 0.3213], ["Si", 0.1592, 0.4721, 0.5754], ["O", 0.2001, 0.9656, 0.5522], ["O", 0.142, 0.8675, 0.3301], ["O", 0.6381, 0.2932, 0.1525], ["Be", 0.0678, 0.8878, 0.0535], ["O", 0.2761, 0.491, 0.9223], ["O", 0.6208, 0.7589, 0.671], ["Be", 0.8213, 0.8885, 0.2656], ["O", 0.9855, 0.1266, 0.2193], ["Si", 0.534, 0.8917, 0.9756], ["O", 0.4149, 0.4603, 0.4074], ["O", 0.5618, 0.3162, 0.3607], ["Si", 0.6563, 0.0114, 0.371], ["O", 0.0579, 0.4418, 0.9018], ["O", 0.2103, 0.2844, 0.8588], ["Si", 0.5204, 0.0954, 0.5819], ["Si", 0.2941, 0.5167, 0.3632], ["O", 0.7782, 0.3036, 0.3392], ["O", 0.3144, 0.0751, 0.9253]]}, "run_times": ["r²SCAN and HSE06 on the channel's crystal in our DFT code (4 atoms): 11 s on 16 vCPUs (Intel Xeon).", "melt, quench and vibrations of the glass with PET-MAD, 6 runs (130 atoms): 3,384 to 3,526 s each on 4 vCPUs (AMD EPYC).", "r²SCAN relaxation of the glass in our DFT code, 6 runs (130 atoms): 120 to 765 s each on 16 vCPUs (AMD EPYC, Intel Xeon).", "levels of the glass in our DFT code, once with HSE06 and twice with dielectric-dependent PBE0, 6 runs (130 atoms): 273 to 659 s each on 16 vCPUs (AMD EPYC, Intel Xeon).", "melt and quench of the insulator on the channel with PET-MAD, 10 runs (312 atoms): 750 to 2,808 s each on 16 vCPUs (AMD EPYC, Intel Xeon).", "r²SCAN relaxation of the stack in our DFT code, 10 runs (402 atoms): 304 to 641 s each on 16 vCPUs (AMD EPYC, Intel Xeon)."]}